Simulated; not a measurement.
{"formula": "LaCr4Am3O12", "space_group": "Pm", "property": "effective masses", "method": {"name": "r²SCAN+U without spin–orbit coupling or phonons, as the bare bands' conductivity masses, averaged over each edge's carriers at 300 K", "program": "The DFT code and BoltzTraP2 26.3.1"}, "notes": ["A carrier's mass is the harmonic mean over directions.", "The distance to the next band is the least at one k-point, among the states within 0.1 eV of the edge.", "The masses are averaged over magnetic domains.", "A density-of-states mass is that of one band with both spins which would hold as many carriers.", "The moments are held in their order, which a real crystal may have lost at 300 K. Another order, even of nearly the same energy, can halve or double a heavy mass.", "These masses can depend strongly on the U, and with the same U two codes differed by a quarter in one of our tests. Real carriers in such a crystal may hop as small polarons, which are left out.", "In reality an actinide's 5f bands are much changed by spin–orbit coupling and by correlation, which are left out, so the figures for any edge that is made of them are only a rough guide.", "Coordinates of k are in the reciprocal axes of the conventional cell.", "The remaining notes are on the crystal's structure and ground state.", "Nearly all the compounds of Am from which the hull is built are copies of like elements' compounds, so a missing competing phase is likelier than usual.", "A partly filled 5f shell has several states in r²SCAN, and a calculation can end in one that is up to 0.1 eV per atom above the lowest, with another gap and another ranking of the magnetic orders. In our tests against measurement, r²SCAN bound trivalent americium too weakly, by about 0.8 eV for each Am atom, and tetravalent by 0.4. So it can make americium divalent where it really isn't.", "The ground state's moments on americium are the spins alone, without the orbital moments that spin–orbit coupling brings. In trivalent americium, the usual kind, the orbital moment cancels the spin, so americium may really have no moment.", "r²SCAN puts the filled 5f levels of americium too high and the empty ones too low, so the real gap may be much wider than r²SCAN's, as it was by 1.5 to 2 eV in our tests of three dioxides.", "r²SCAN+U can choose the wrong magnetic order, or give one to a crystal that really has none."], "caution": "Some of these results are doubtful; see the notes after them.", "values": {"electron_mass_mₑ": 6.4, "electron_masses_by_direction_mₑ": {"at 7° from the normal to the bc plane": 5.0, "along b": 6.9, "at 7° from c": 8.0}, "electron_density_of_states_mass_mₑ": 3.8, "effective_density_of_conduction_states_at_300_K_per_cm3": 1.8e+20, "conduction_bottom_at": "zone-boundary point k = (0.5, 0, −0.5)", "distance_to_the_next_conduction_band_of_its_spin_eV": 0.06, "distance_to_the_conduction_bottom_of_the_other_spin_eV": 1.6, "hole_mass_mₑ": 4.4, "hole_masses_by_direction_mₑ": {"along b": 2.1, "at 5° from c": 8.9, "at 5° from the normal to the bc plane": 10}, "hole_density_of_states_mass_mₑ": 3.0, "effective_density_of_valence_states_at_300_K_per_cm3": 1.3e+20, "valence_top_at": "Γ", "distance_to_the_next_valence_band_of_its_spin_eV": 0.04, "distance_to_the_valence_top_of_the_other_spin_eV": 0.98}, "structure": {"cell": {"a": 5.433, "b": 7.762, "c": 5.468, "beta": 90.22}, "sites": [["La", "1a", 0.0063, 0, 0.0128], ["Cr", "2c", 0.0106, 0.2515, 0.5459], ["Cr", "2c", 0.5108, 0.2516, 0.0449], ["Am", "1a", 0.5128, 0, 0.5095], ["Am", "1b", 0.0123, 0.5, 0.0813], ["Am", "1b", 0.5085, 0.5, 0.5796], ["O", "1a", 0.081, 0, 0.5566], ["O", "1a", 0.4514, 0, 0.0603], ["O", "1b", 0.5811, 0.5, 0.0274], ["O", "1b", 0.941, 0.5, 0.5306], ["O", "2c", 0.2102, 0.2872, 0.8458], ["O", "2c", 0.3117, 0.2833, 0.3462], ["O", "2c", 0.7081, 0.2166, 0.7427], ["O", "2c", 0.8095, 0.2216, 0.2473]], "relaxed_in": "r²SCAN+U (U = 1 eV on Cr)", "starting_structure": "a guess, made by putting other elements into another crystal's structure, with its cell estimated from like compounds, by learned potentials and a fit to DFT's volumes"}, "ground_state": {"method": "r²SCAN+U", "program": "dft", "energy_above_hull_meV_per_atom": 3, "magnetic_order": "ferrimagnetic"}, "notes_on_the_results": {"notes": ["HSE06 puts the valence top at zone-boundary point k = (0.5, 0, −0.5), so the holes' masses may differ from these.", "The gap of these bands, 0.36 eV, is well under HSE06's, 2.81, so their edges may be other states than the real ones, or have other shapes.", "The real crystal may be a metal, without these band edges."], "on_the_method": {"known_error": "We have no test on magnets or on bands as narrow as its electrons' and holes', whose masses depend strongly on the functional and the U, and whose real carriers often hop as small polarons."}}, "run_times": {"this_property": ["r²SCAN+U single point with band energies, 5 runs (20 atoms, 180 k-points, spin-polarised): from 4.6 min to 6.2 min (both of those: bands at 320 k-points) on 16 vCPUs (Intel Xeon), summing to 26 min.", "BoltzTraP2, band interpolation and Boltzmann transport (20 atoms, 11 bands, 505 irreducible k-points): 13 s on 4 vCPUs (Intel Xeon).", "Together these used 7.1 vCPU-hours."]}}